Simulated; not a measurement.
{"formula": "Mg3Au8", "space_group": "C2/m", "property": "orbital make-up of the electronic states", "method": {"name": "r²SCAN, with Löwdin's projections of the states", "program": "our DFT code", "known_error": "In our tests on 61 crystals, our DFT code and VASP agreed within 0.05 eV on a centre and 1 point on a share nine times in ten, but another choice of orbitals often changes a share by 10 to 60% of itself, and typically moves a centre by 0.1 eV, or by 0.3 for an early metal's d and 0.7 for a metal's p."}, "notes": ["Our DFT code projects the states on free atoms' orbitals, made orthogonal by Löwdin's method, and our own script averages over energy, so counts and shares are approximate.", "A shell's centre is the mean energy of the middle 80% of its filled states, over all its element's atoms, and its marks are the means around their 10% and 90% points. Its count includes its share of the bonds, so a formally empty shell has one too.", "Energies are from the Fermi level, and states are counted down to −12 eV. A shell may have gaps between its marks, so its centre is a mean and needn't be a level. Weight in a distant band can pull a mark far out, and the centre too.", "Densities of states are of both spins, and are converged to about 5%, except beside narrow peaks and in dips. Those at the Fermi level are averaged over about 0.1 eV, so beside a steep edge they take in its tail.", "These states are calculated without spin–orbit coupling, which would split Au 5d."], "caution": "Some of these results are doubtful; see the notes after them.", "structure": {"cell": {"a": 9.324, "b": 4.024, "c": 10.472, "beta": 104.32}, "sites": [["Mg", "2a", 0, 0, 0], ["Mg", "4i", 0.0996, 0, 0.6418], ["Au", "4i", 0.1806, 0, 0.2725], ["Au", "4i", 0.2723, 0, 0.91], ["Au", "4i", 0.3699, 0, 0.5451], ["Au", "4i", 0.4558, 0, 0.1811]], "relaxed_in": "r²SCAN", "starting_structure": "a calculated one from the Alexandria database"}, "values": {"filled_shells": {"Au 5d": {"electrons_per_atom": 9.8, "centre_eV": -4.75, "lower_mark_eV": -6.5, "upper_mark_eV": -2.9}}, "states_at_the_fermi_level_per_eV_per_atom": 0.26, "mean_states_per_eV_per_atom_in_ranges_from_the_fermi_level": {"−1.5 to 0 eV": 0.26, "−0.3 to 0 eV": 0.25, "0 to 0.3 eV": 0.25, "0 to 1.5 eV": 0.25}, "shares_at_the_fermi_level_percent": {"Au 5d": 17, "the rest": 83}, "states_at_the_fermi_level_per_eV_per_atom_of_its_element": {"Au 5d": 0.06}}, "ground_state": {"method": "r²SCAN", "program": "our DFT code", "energy_above_hull_meV_per_atom": 3, "magnetic_order": "none"}, "notes_on_the_results": {"notes": ["Within 1.5 eV of the Fermi level the density of states, per eV and atom and averaged over about 0.1 eV, is highest (0.29) at −1.30 eV. Within 1.5 eV of the Fermi level it is lowest (0.22) at the upper end of that range.", "The rest of the states lies in shells that aren't named, such as most elements' outer s, or in no orbital, as between the atoms. At the Fermi level it is so large that the named shells are a poor description. Most metals' empty p shells aren't projected on, so their neighbours' counts and shares take in part of that weight."]}, "run_times": {"this_property": ["Our DFT code, r²SCAN single point with density of states (11 atoms, 400 k-points, 2,268-point k-mesh for the density of states): 55 s on 16 vCPUs (AMD EPYC)."]}}